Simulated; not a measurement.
{"formula": "ZnS", "space_group": "P3m1", "property": "dielectric response", "method": {"name": "r²SCAN perturbation theory, at 0 K", "program": "dft", "known_error": "In our tests against measurements, in r²SCAN, electronic permittivities of main-group and closed-shell compounds were typically 4% too high (65 crystals), and static ones under 20 were 4% off (85, mostly measured at room temperature)."}, "notes": ["The indices and the reflectance, at normal incidence, hold well below the gap and above the vibrations, and the polarisability is by Clausius and Mossotti's relation. A single permittivity is a mean over directions, and the single index and the reflectance follow from the mean electronic permittivity. The principal indices are listed lowest first, and the birefringence is their spread.", "Tensors have x along a and y in the plane of a and b, and a Born tensor is that of the atom at its site's listed position, with a row for each direction of the field. An element's sites are numbered in the structure's order.", "The listed frequencies are harmonic, at Γ and transverse, with each degenerate set given once. Stability away from Γ wasn't calculated.", "The static permittivity is for a cell that keeps its shape, so it leaves out any part from a piezoelectric strain.", "The remaining notes are on the crystal's structure and ground state.", "The gap in r²SCAN is typically 20 to 30% too narrow, by our tests."], "caution": "Some of these results are doubtful; see the notes after them.", "values": {"static_permittivity": 8.48, "electronic_permittivity": 5.41, "ionic_permittivity": 3.07, "refractive_index": 2.33, "principal_refractive_indices": [2.323, 2.323, 2.332], "birefringence": 0.009, "reflectance_below_the_gap": 0.159, "electronic_polarisability_Å3_per_formula_unit": 5.56, "static_permittivity_tensor": [[8.41, 0, 0], [0, 8.41, 0], [0, 0, 8.62]], "electronic_permittivity_tensor": [[5.4, 0, 0], [0, 5.4, 0], [0, 0, 5.44]], "born_charges_e": [{"site": "Zn1", "mean": 1.99}, {"site": "Zn2", "mean": 1.97, "tensor": [[1.94, 0, 0], [0, 1.94, 0], [0, 0, 2.03]]}, {"site": "Zn3", "mean": 1.97, "tensor": [[1.94, 0, 0], [0, 1.94, 0], [0, 0, 2.03]]}, {"site": "Zn4", "mean": 1.98, "tensor": [[1.95, 0, 0], [0, 1.95, 0], [0, 0, 2.02]]}, {"site": "Zn5", "mean": 1.99, "tensor": [[1.99, 0, 0], [0, 1.99, 0], [0, 0, 2.0]]}, {"site": "Zn6", "mean": 1.98, "tensor": [[1.95, 0, 0], [0, 1.95, 0], [0, 0, 2.02]]}, {"site": "Zn7", "mean": 1.98, "tensor": [[1.97, 0, 0], [0, 1.97, 0], [0, 0, 2.0]]}, {"site": "Zn8", "mean": 1.97, "tensor": [[1.94, 0, 0], [0, 1.94, 0], [0, 0, 2.03]]}, {"site": "Zn9", "mean": 1.97, "tensor": [[1.94, 0, 0], [0, 1.94, 0], [0, 0, 2.03]]}, {"site": "Zn10", "mean": 1.99}, {"site": "Zn11", "mean": 1.99}, {"site": "Zn12", "mean": 1.99}, {"site": "Zn13", "mean": 1.98, "tensor": [[1.97, 0, 0], [0, 1.97, 0], [0, 0, 1.99]]}, {"site": "Zn14", "mean": 1.99}, {"site": "S1", "mean": -1.98, "tensor": [[-1.97, 0, 0], [0, -1.97, 0], [0, 0, -2.01]]}, {"site": "S2", "mean": -1.97, "tensor": [[-1.94, 0, 0], [0, -1.94, 0], [0, 0, -2.03]]}, {"site": "S3", "mean": -1.97, "tensor": [[-1.94, 0, 0], [0, -1.94, 0], [0, 0, -2.03]]}, {"site": "S4", "mean": -1.98, "tensor": [[-1.98, 0, 0], [0, -1.98, 0], [0, 0, -1.99]]}, {"site": "S5", "mean": -1.98, "tensor": [[-1.97, 0, 0], [0, -1.97, 0], [0, 0, -2.01]]}, {"site": "S6", "mean": -1.98}, {"site": "S7", "mean": -1.98, "tensor": [[-1.95, 0, 0], [0, -1.95, 0], [0, 0, -2.03]]}, {"site": "S8", "mean": -1.97, "tensor": [[-1.94, 0, 0], [0, -1.94, 0], [0, 0, -2.03]]}, {"site": "S9", "mean": -1.98, "tensor": [[-1.96, 0, 0], [0, -1.96, 0], [0, 0, -2.01]]}, {"site": "S10", "mean": -1.99}, {"site": "S11", "mean": -1.99}, {"site": "S12", "mean": -1.99}, {"site": "S13", "mean": -1.98, "tensor": [[-1.97, 0, 0], [0, -1.97, 0], [0, 0, -2.01]]}, {"site": "S14", "mean": -1.99}], "infrared_active_frequencies_cm-1": [20, 20, 38, 38, 45, 46, 52, 52, 62, 62, 68, 68, 71, 71, 72, 88, 88, 126, 126, 156, 157, 179, 179, 191, 192, 196, 272, 274, 274, 275, 276, 276, 277, 278, 280, 280, 281, 284, 285, 288, 288, 338, 338, 338, 338, 339, 339, 339, 340, 340, 341, 341, 342, 342], "permittivity_that_each_adds": [0.0, 0.0, 0.0, 0.0, 0.0, 0.0, 0.0, 0.0, 0.0, 0.0, 0.0, 0.0, 0.0, 0.0, 0.0, 0.0, 0.0, 0.0, 0.0, 0.0, 0.0, 0.0, 0.0, 0.0, 0.0, 0.0, 1.06, 1.7, 0.02, 0.26, 0.01, 0.0, 0.01, 0.0, 0.0, 0.0, 0.0, 0.0, 0.0, 0.0, 0.0, 0.0, 0.0, 0.0, 0.0, 0.0, 0.0, 0.0, 0.0, 0.0, 0.0, 0.0, 0.0, 0.0], "other_optical_frequencies_cm-1": [], "highest_polar_longitudinal_frequency_cm-1": 343}, "measured": ["Measured on ZnS (phase not stated): electronic permittivity 5.1 (square of refractive index).", "Measured on ZnS (F-43m): electronic permittivity 5.13.", "Measured on ZnS (phase not stated): electronic permittivity 5.13 (square of refractive index).", "Measured on ZnS (F-43m): highest zone-centre phonon 277 cm⁻¹ (Raman scattering at room temperature).", "Measured on ZnS (F-43m): highest zone-centre phonon 278 cm⁻¹ (at 16 K, by Raman scattering).", "Measured on ZnS (cubic): refractive index 2.368 (wavelength not clearly stated).", "Measured on ZnS (zincblende, F-43m): refractive index 2.25 (at 10600 nm).", "Measured on ZnS (phase not stated): refractive index 2.356 (Ag-activated).", "Measured on ZnS (wurtzite, P63mc): size of the birefringence 0.02.", "Measured on ZnS (wurtzite, P63mc): size of the birefringence 0.004 (single crystal, at 1400 nm).", "Measured on ZnS (ZnS type): static permittivity 8.3.", "Measured on ZnS (phase not stated): static permittivity 8.3 (bulk value).", "Measured on ZnS (F-43m): static permittivity 8.32 (experimental value quoted from earlier work).", "Measured on ZnS (phase not stated): zone-centre LO phonon 43.6 meV.", "Measured on ZnS (phase not stated): zone-centre LO phonon 349 cm⁻¹ (298 K, Raman scattering)."], "structure": {"cell": {"a": 3.809, "c": 43.623}, "sites": [["Zn", "1a", 0, 0, 0], ["Zn", "1a", 0, 0, 0.143], ["Zn", "1a", 0, 0, 0.2861], ["Zn", "1a", 0, 0, 0.4291], ["Zn", "1a", 0, 0, 0.6431], ["Zn", "1a", 0, 0, 0.786], ["Zn", "1b", "1/3", "2/3", 0.0714], ["Zn", "1b", "1/3", "2/3", 0.2145], ["Zn", "1b", "1/3", "2/3", 0.3576], ["Zn", "1b", "1/3", "2/3", 0.5718], ["Zn", "1b", "1/3", "2/3", 0.8573], ["Zn", "1c", "2/3", "1/3", 0.5004], ["Zn", "1c", "2/3", "1/3", 0.7145], ["Zn", "1c", "2/3", "1/3", 0.9287], ["S", "1a", 0, 0, 0.0535], ["S", "1a", 0, 0, 0.1966], ["S", "1a", 0, 0, 0.3396], ["S", "1a", 0, 0, 0.4826], ["S", "1a", 0, 0, 0.6966], ["S", "1a", 0, 0, 0.8395], ["S", "1b", "1/3", "2/3", 0.125], ["S", "1b", "1/3", "2/3", 0.2681], ["S", "1b", "1/3", "2/3", 0.4112], ["S", "1b", "1/3", "2/3", 0.6253], ["S", "1b", "1/3", "2/3", 0.9108], ["S", "1c", "2/3", "1/3", 0.5539], ["S", "1c", "2/3", "1/3", 0.7681], ["S", "1c", "2/3", "1/3", 0.9822]], "relaxed_in": "r²SCAN", "starting_structure": "a calculated one from the Materials Project"}, "ground_state": {"method": "r²SCAN", "program": "dft", "energy_above_hull_meV_per_atom": 0, "magnetic_order": "none"}, "notes_on_the_results": {"notes": ["The k-mesh may be coarse for the vibrations. It wasn't refined further, since a small error in their forces would change the static permittivity by under 4%.", "Of the 3.07 that the ions add to the mean permittivity, 1.70 comes from the vibration at 274 cm⁻¹ (kinetic energy 67% S and 33% Zn), 1.06 from that at 272 cm⁻¹ (67% S and 33% Zn) and 0.26 from that at 275 cm⁻¹ (68% S and 32% Zn). The polar vibrations' mean frequency, weighted by what each adds and taken over inverse squares, is 273 cm⁻¹.", "The lowest optical vibration's kinetic energy is 68% Zn and 32% S, and the highest one's 68% S and 32% Zn."]}, "run_times": {"this_property": ["r²SCAN DFPT Γ-point phonons, permittivity and Born charges with their ground state (28 atoms, 49 k-points, further k-points of its own for the field's response): 3.0 min on 16 vCPUs (AMD EPYC)."]}}